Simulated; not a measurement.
{"formula": "PdAu3", "space_group": "Pm-3m", "property": "Mössbauer parameters", "of": {"nucleus": "197Au"}, "method": {"name": "r²SCAN", "program": "dft", "known_error": "Those of linear gold(I) were 11 to 38% too small, and those of square-planar gold(III) up to 1.9 mm/s off, most of all where the measured one is near zero."}, "notes": ["Spin–orbit coupling is left out, which can move the gradients at and beside Au. In our tests it moved some heavy elements' by next to nothing, and Bi's in Bi₂Se₃ by over half."], "structure": {"cell": {"a": 4.067}, "sites": [["Pd", "1a", 0, 0, 0], ["Au", "3c", 0, 0.5, 0.5]], "relaxed_in": "r²SCAN", "starting_structure": "a calculated one from the Alexandria database"}, "values": {"sites": {"Au": {"isomer_shift_mm_per_s": null, "quadrupole_splitting_mm_per_s": 0.33, "Vzz_1e21_V_per_m2": 3.1, "asymmetry": 0, "Vzz_axis": "along ⟨100⟩"}}}, "ground_state": {"method": "r²SCAN", "program": "dft", "energy_above_hull_meV_per_atom": 7, "magnetic_order": "none"}, "notes_on_the_results": {"notes": ["The parameters are for atoms at rest. Velocities are for the γ ray of 77.3 keV. The splitting has the sign of eQVzz, for the ground level's tabulated quadrupole moment Q of +547 mb (Stone, IAEA, INDC(NDS)-0833, 2021).", "At Au the isomer shift comes out as −0.35 mm/s.", "By Löwdin's projections in the DFT code, Au's d orbitals hold 9.76 electrons, and dxy + dx²−y² − (dxz + dyz)/2 − dz² is +0.01, with z along the axis of Vzz. These counts move charge from anions to cations, so they compare only between sites with like neighbours, and to about 0.03 electron. A positive imbalance makes Vzz more positive, but uneven p orbitals, which aren't counted, often outweigh it.", "The isomer shift is against a source in Pt, from the density at the nucleus by a straight line that is fitted to the measured shifts of 12 sites. It misses those by nearly a fifth of their range, so the shift isn't given as a value.", "The remaining notes are on the crystal's structure and ground state.", "The crystal lies 7 meV per atom above another structure of this formula, one built by analogy with a form of PdCu₃, in space group P4/mmm."]}, "run_times": {"this_property": ["r²SCAN single point with electric field gradients (4 atoms, 16,384 k-points): 42 s on 4 vCPUs (Intel Xeon).", "r²SCAN single point with electric field gradients on a coarser k-mesh as a check (4 atoms, 5,488 k-points): 20 s on 4 vCPUs (Intel Xeon).", "r²SCAN single point (4 atoms, 3,456 k-points): 16 s on 4 vCPUs (Intel Xeon).", "Together these used 5.2 vCPU-minutes."]}}